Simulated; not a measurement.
{"formula": "Hf6NiP2", "space_group": "P-62m", "property": "Bader charges", "method": {"name": "r²SCAN, with Bader's analysis of the density", "program": "our DFT code", "known_error": "In our tests on over 100 crystals, our DFT code's and VASP's mean charges of an element differed by 0.01 e in the median, and by about 0.3 e at most, in perchlorates, where our DFT code's match a calculation with all the electrons."}, "notes": ["A Bader charge is not an oxidation state: in a salt it's usually smaller, and in an alloy it also counts how the atoms share the space.", "Our own script averages the atoms' charges, and gives any maximum of the density on a bond between two like atoms of a non-metal or metalloid to those atoms.", "Electrons between the atoms, as in an electride, count as an atom's unless the density has a maximum there.", "The values leave out spin–orbit coupling."], "values": {"mean_charges_e": {"Hf": 1.0, "Ni": -2.01, "P": -1.99}, "mean_basin_volumes_Å3": {"Hf": 16.3, "Ni": 18.6, "P": 22.4}}, "structure": {"cell": {"a": 7.268, "c": 3.525}, "sites": [["Hf", "3f", 0.4124, 0, 0], ["Hf", "3g", 0.7487, 0, 0.5], ["Ni", "1a", 0, 0, 0], ["P", "2d", "1/3", "2/3", 0.5]], "relaxed_in": "r²SCAN", "starting_structure": "a calculated one from the Alexandria database"}, "ground_state": {"method": "r²SCAN", "program": "our DFT code", "energy_above_hull_meV_per_atom": 39, "magnetic_order": "none"}, "run_times": {"this_property": ["Our DFT code, r²SCAN single point with Bader charges (9 atoms, 686 k-points): 85 s on 4 vCPUs (Intel Xeon)."]}}